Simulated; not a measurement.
{"formula": "La2WO6", "space_group": "Pmn2_1", "property": "effective masses", "method": {"name": "r²SCAN without spin–orbit coupling or phonons, as the bare bands' conductivity masses, averaged over each edge's carriers at 300 K", "program": "The DFT code and BoltzTraP2 26.3.1", "known_error": "We have no test on bands as narrow as its holes', whose masses depend strongly on the functional, and whose real carriers often hop as small polarons, while in our tests the electrons' masses of 12 semiconductors were 8% off HSE06's."}, "notes": ["A carrier's mass is the harmonic mean over directions.", "The distance to the next band is the least at one k-point, among the states within 0.1 eV of the edge.", "Spin–orbit coupling on its heavy atoms can change the masses markedly.", "Values are capped at 50 mₑ. A heavier mass is only rough, and the interpolation's noise can make it far too light.", "Coordinates of k are in the reciprocal axes of the conventional cell.", "The remaining notes are on the crystal's structure and ground state.", "A real form can lie above another if it is made at high pressure or temperature. DFT can also misrank two forms, as r²SCAN puts rutile above anatase, and hcp Co above bcc.", "In a wide-gap oxide of Ti, V, Nb, Ta, Mo or W, the gap in r²SCAN is typically 0 to 15% below the measured edge of absorption, by our tests."], "structure": {"cell": {"a": 16.578, "b": 8.89, "c": 5.529}, "sites": [["La", "2a", 0, 0.0371, 0], ["La", "2a", 0, 0.7106, 0.4158], ["La", "4b", 0.1598, 0.0059, 0.5065], ["La", "4b", 0.1811, 0.3411, 0.0371], ["W", "2a", 0, 0.2492, 0.5205], ["W", "4b", 0.1682, 0.7299, 0.989], ["O", "2a", 0, 0.0077, 0.5414], ["O", "2a", 0, 0.4482, 0.5373], ["O", "4b", 0.0794, 0.2117, 0.2743], ["O", "4b", 0.0837, 0.2139, 0.7565], ["O", "4b", 0.0957, 0.874, 0.17], ["O", "4b", 0.0996, 0.7709, 0.7283], ["O", "4b", 0.1108, 0.5828, 0.1494], ["O", "4b", 0.2296, 0.572, 0.8593], ["O", "4b", 0.2416, 0.798, 0.231], ["O", "4b", 0.2449, 0.8608, 0.7701]], "relaxed_in": "r²SCAN", "starting_structure": "a measured one from the Crystallography Open Database"}, "values": {"electron_mass_mₑ": 1.8, "electron_masses_by_direction_mₑ": {"along c": 1.2, "along a": 1.8, "along b": 4.1}, "electron_density_of_states_mass_mₑ": 1.8, "effective_density_of_conduction_states_at_300_K_per_cm3": 6e+19, "conduction_bottom_at": "Γ", "distance_to_the_next_conduction_band_eV": 0.0, "hole_mass_mₑ": 9.4, "hole_masses_by_direction_mₑ": {"along c": 5.3, "along a": 8.3, "along b": "over 50"}, "hole_density_of_states_mass_mₑ": 9.6, "effective_density_of_valence_states_at_300_K_per_cm3": 7.5e+20, "valence_top_at": "near k = (0, 0.27, 0)", "distance_to_the_next_valence_band_eV": 0.0}, "ground_state": {"method": "r²SCAN", "program": "dft", "energy_above_hull_meV_per_atom": 7, "magnetic_order": "none"}, "notes_on_the_results": {"notes": ["The valence band comes within 0.02 eV of its top at Γ too.", "Holes, whose edge lies at a point near k = (0, 0.27, 0): 5.35 mₑ along c, 8.27 along a and 100 along b, with a harmonic mean of 9.44. Their band comes within 0.02 eV of that edge at Γ, where the gap counts as direct. Their density-of-states mass, with all bands and valleys, is 9.60 mₑ. At the edge's own wavevector, the next band lies 0.02 eV lower. Among the states within 0.1 eV of the edge, that vertical distance falls to zero.", "The remaining notes are on the crystal's structure and ground state.", "The crystal lies 7 meV per atom above another structure of this formula, one from the Materials Project in space group P2_12_12_1."]}, "run_times": {"this_property": ["r²SCAN single point with band energies, 6 runs (54 atoms, 12 k-points): from 43 s (bands at 22 k-points) to 5.8 min (bands at 320 k-points) on 16 vCPUs (AMD EPYC), summing to 17 min.", "r²SCAN single point with band energies (54 atoms, 12 k-points, bands at 1 k-point): 56 s on 4 vCPUs (AMD EPYC).", "BoltzTraP2, band interpolation and Boltzmann transport (54 atoms, 18 bands, 287 irreducible k-points): 9 s on 4 vCPUs (AMD EPYC).", "Together these used 4.5 vCPU-hours."]}}